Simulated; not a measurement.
{"formula": "YCuTe2", "space_group": "P3m1", "property": "self-trapping of a carrier as a small polaron", "of": {"carrier": "electron"}, "method": {"name": "r²SCAN+rVV10 supercell at one k-point, searched from several distortions in PBEsol, with the carrier's self-interaction avoided by taking its energy from an orbital of the distorted, neutral cell and its forces from a run with a twentieth of it", "program": "VASP 6.6.1, with our DFT code for the permittivities", "known_error": "In 34 cases in oxides and halides, of which only three were free holes, it agreed with measurement on whether a carrier traps itself."}, "notes": ["A starting distortion around a single atom was calculated for Y and Cu, and for no other element.", "The values leave out spin–orbit coupling.", "The remaining notes are on the crystal's structure and ground state.", "r²SCAN+rVV10 puts Cu's and Ag's filled d levels too high, so such a compound's gap is typically 0.6 to 1.1 eV too narrow, and can close.", "With spin–orbit coupling a gap in r²SCAN+rVV10 is usually too narrow, so it needn't be nearer the real one than the gap without."], "caution": "The crystal's structure or ground state is in some doubt; see the notes after the results.", "values": {"trapping_energy_eV": 0.0}, "structure": {"cell": {"a": 4.323, "c": 6.856}, "sites": [["Y", "1a", 0, 0, 0], ["Cu", "1b", "1/3", "2/3", 0.3732], ["Te", "1b", "1/3", "2/3", 0.7523], ["Te", "1c", "2/3", "1/3", 0.2771]], "relaxed_in": "r²SCAN+rVV10", "starting_structure": "a calculated one from the Open Quantum Materials Database"}, "ground_state": {"method": "r²SCAN+rVV10", "program": "our DFT code", "energy_above_hull_meV_per_atom": 29, "magnetic_order": "none"}, "notes_on_the_results": {"notes": ["The supercell has 48 atoms, and its images lie 11.0 Å apart. In that cell, at one mean-value k-point, away from Γ, VASP relaxed two starting distortions with PBEsol, in which none bound the electron, and then the likeliest of them with r²SCAN+rVV10. In r²SCAN+rVV10, at that k-point, the undistorted cell's lowest empty orbital is 76% on Y, 12% on Te and 12% on Cu, counting only what lies within spheres about the atoms, which would miss much of it if it is s-like.", "No self-trapped electron was found. From the likeliest starting structure it spread too far to count as localised in both functionals, even when the forces that it exerts on the atoms were artificially increased. So the trapping energy is given as 0. A large polaron, wider than the cell, isn't ruled out.", "The remaining notes are on the crystal's structure and ground state.", "Another structure of this formula, one from the Materials Project in space group P2/m, lies 7 meV per atom below the crystal."]}, "run_times": {"this_property": ["Our DFT code, r²SCAN single point, 2 runs (4 atoms): 6 s (108 k-points) and 9 s (450 k-points) on 4 vCPUs (AMD EPYC).", "Our DFT code, r²SCAN single point with band energies, 3 runs (4 atoms, 243 k-points): from 10 s (bands at 12 k-points) to 15 s (bands at 142 k-points) on 4 vCPUs (AMD EPYC), summing to 36 s.", "Our DFT code, r²SCAN DFPT Γ-point phonons, permittivity and Born charges with their ground state (4 atoms, 196 k-points, 700-point k-mesh for the density and further k-points of its own for the field's response): 81 s on 4 vCPUs (AMD EPYC)."]}}